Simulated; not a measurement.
{"material": "amorphous SiO₂/largely crystalline HfO₂ with an oxide layer of 75% Sr and 25% In", "family": "dipole layers between amorphous silica and largely crystalline hafnia", "design": {"dopant": "Sr", "codopant": "In", "share": 25}, "added_cations_1e14_per_cm2": {"In": 1.81, "Sr": 5.44}, "method": "Learned potentials made this structure. NEP89 quenched the two films, and PET-MAD relaxed them, and then, with every mass set to 25 u, melted the middle of the stack at 5000 K, held it at 3200 K for 4.5 ps, cooled it to 1400 K in 9 ps and then to 100 K, and relaxed it. r²SCAN at 500 eV (PAW, Γ point, dipole correction) then relaxed it for up to 12 steps, towards 0.12 eV/Å. Atoms tagged 0 stayed where the potentials put them, and those tagged 2 moved as one body. The undoped stacks' and crystalline oxides' values were calculated beforehand in the DFT code, with the same PAW files. A threshold shift is the vacuum step of a blank, which is the same stack with a layer of HfO₂, less this stack's.", "check_against_measurements": "This method missed its check: for six elements, differences between mean shifts were 0.32 V off, where 0.25 was allowed and predicting no change gives 0.44. That supports a large change's direction, and not its size. The other quantities are unchecked. No measured shift was compared for In. Measured with Sr alone, in other stacks: the most negative of five caps of unknown dose (Kirsch et al., Applied Physics Letters, 2008), whose shifts were 0.25 to 0.6 V in size (Sivasubramani et al., VLSI Symposium 2007).", "limits": "There is no silicon channel, gate metal or fixed charge, and the layer was put at the interface by hand. The potentials have no explicit long-range electrostatics. PET-MAD's energies favour large dipoles more than r²SCAN's do, so it probably exaggerates differences between layers. The slab's free faces can set its gap. The melt's height is fixed by an assumed volume for each oxide, which the added thickness mostly repeats.", "note": "This is one small glass. Its step scatters from glass to glass by 0.6 to 1.2 V, depending on the layer, so only the mean of many is a prediction. A state's shares are as the DFT code divides it among the atoms, and another division would give other shares.", "zero_of_the_shifts": "The blank only adds HfO₂ to HfO₂, which should shift nothing, yet its vacuum step lies 0.26 ± 0.05 V from that of the stack with no layer, for an unknown cause. So the zero of these shifts is unsure by about that much, and those from the blank were mostly more negative than the measured ones.", "threshold_shift_of_all_cells_V": {"mean": -1.067, "standard_error": 0.08, "cells": 127, "mean_from_the_stack_with_no_layer": -0.805}, "r2SCAN": {"vacuum_step_hafnia_less_silica_eV": -0.875, "slab_gap_eV": 3.377, "highest_filled_state_shares": {"O": 0.94, "Si": 0.0, "Hf": 0.06, "Sr": 0.0, "In": 0.0}, "lowest_empty_state_shares": {"O": 0.52, "Si": 0.02, "Hf": 0.12, "Sr": 0.06, "In": 0.28}, "threshold_shift_V": -0.401, "largest_force_left_eV_per_angstrom": 0.105, "dopants": {"In": {"effective_coordination_number": 4.7, "oxygen_bond_angstrom": 2.134, "share_of_its_oxygens_on_Si": 0.11, "share_of_its_oxygens_on_Hf": 0.89}, "Sr": {"effective_coordination_number": 4.92, "oxygen_bond_angstrom": 2.508, "share_of_its_oxygens_on_Si": 0.68, "share_of_its_oxygens_on_Hf": 0.52}}, "Si_O_Si_bridges": 40, "oxygens_on_one_Si": 16, "O_O_bonds": 0}, "structure_from_the_learned_potentials": {"cell_angstrom": [10.5, 10.5, 29.0], "elements": "O O O O O O Si O Si Si Si O O O O O Si Si Si O O O O O O Si Si Si O O O Si O O O O Si O O O O Si O O O O Si Si O O Si Si O O Si O O O O O Si Si Si Si O O O Si O O O Si O O Hf O O Hf Hf Hf O O O Hf O O O O Hf O O O Hf O O Hf O O O O Hf O Hf O O Hf O O O O O O Hf Hf Hf O Hf Hf O O O Hf Hf O Hf O O O Hf O Hf O O O O O O O O Hf Hf O O Hf Sr O Sr Sr In O O O O O O O Sr O In Sr Sr", "tags": "01000110010010111010110110011101111010000110111101110000110000011010101022221112112112212212212122211122122221112211111112221112121121212122221111111111111111111", "positions_angstrom": [[2.609, 7.785, 8.178], [5.948, 6.422, 11.608], [5.663, 5.964, 8.394], [4.306, 8.141, 6.229], [8.296, 1.01, 6.066], [8.471, 9.327, 15.304], [7.229, 0.963, 11.459], [8.242, 5.737, 7.389], [5.286, 4.387, 8.328], [8.842, 3.455, 11.137], [10.488, 8.053, 6.343], [6.395, 3.799, 7.319], [1.95, 5.121, 17.574], [2.153, 3.563, 5.609], [4.921, 3.871, 9.853], [1.477, 9.848, 8.942], [3.522, 3.901, 10.721], [8.825, 5.439, 5.903], [1.29, 8.239, 9.0], [3.838, 4.085, 7.666], [4.5, 0.953, 9.993], [3.762, 7.624, 12.386], [0.274, 1.742, 5.899], [6.803, 10.348, 10.285], [0.244, 0.401, 15.303], [6.728, 1.001, 6.396], [0.624, 3.317, 6.143], [4.286, 1.155, 11.58], [7.703, 6.998, 9.701], [10.313, 0.406, 10.716], [6.477, 1.127, 8.024], [5.682, 0.267, 9.137], [3.542, 5.175, 11.727], [3.62, 10.396, 12.376], [4.942, 5.656, 13.896], [6.797, 8.0, 7.413], [0.911, 3.393, 9.235], [1.538, 8.068, 5.825], [9.853, 0.628, 8.094], [2.889, 5.972, 6.154], [6.051, 10.086, 5.972], [3.94, 9.014, 13.311], [1.422, 1.869, 9.279], [4.785, 4.361, 5.249], [5.789, 1.389, 12.218], [2.154, 4.192, 9.909], [1.835, 3.876, 16.474], [0.482, 0.557, 9.288], [9.567, 6.902, 5.605], [10.047, 3.647, 10.045], [10.064, 9.477, 14.827], [7.502, 6.21, 11.152], [9.976, 4.324, 5.574], [4.895, 9.647, 8.294], [7.15, 6.618, 8.206], [6.222, 2.207, 5.412], [8.814, 6.546, 15.983], [0.915, 7.75, 10.47], [7.487, 4.775, 5.14], [0.604, 3.731, 7.698], [3.409, 4.463, 6.132], [5.507, 8.925, 6.975], [6.265, 3.812, 5.698], [4.581, 6.189, 12.441], [3.414, 2.536, 11.657], [0.049, 7.833, 7.995], [7.887, 2.193, 10.681], [2.859, 7.511, 6.594], [8.439, 6.906, 12.239], [9.984, 9.557, 5.994], [8.108, 0.289, 12.594], [9.77, 0.587, 6.487], [8.936, 3.646, 21.846], [1.943, 8.897, 21.853], [7.187, 10.31, 22.331], [3.687, 1.251, 23.86], [10.123, 7.82, 18.666], [10.447, 1.272, 17.336], [8.833, 3.708, 19.689], [5.438, 2.398, 23.434], [5.215, 4.636, 17.897], [8.813, 2.224, 16.451], [3.692, 8.942, 23.811], [4.09, 1.805, 17.063], [5.419, 9.052, 13.896], [1.94, 6.175, 22.043], [7.189, 6.501, 23.855], [7.552, 8.334, 18.46], [7.188, 5.06, 22.33], [1.939, 3.647, 21.849], [5.581, 0.106, 17.776], [5.442, 3.644, 21.847], [3.688, 10.31, 22.334], [7.195, 4.854, 20.244], [8.938, 8.895, 21.849], [0.486, 5.969, 18.728], [0.19, 6.501, 23.858], [5.437, 0.923, 22.046], [7.189, 1.252, 23.856], [7.185, 10.215, 20.235], [8.903, 8.143, 16.992], [3.636, 9.993, 20.089], [8.938, 2.398, 23.431], [3.69, 3.692, 23.805], [3.356, 3.599, 15.878], [1.941, 7.646, 23.435], [1.939, 0.924, 22.045], [0.188, 1.252, 23.858], [3.69, 6.499, 23.856], [9.014, 10.391, 17.932], [0.246, 9.991, 20.238], [3.848, 4.95, 20.108], [0.189, 10.312, 22.334], [3.689, 5.06, 22.329], [8.888, 9.292, 19.717], [4.466, 6.437, 16.416], [3.865, 6.326, 18.348], [2.245, 9.381, 16.243], [0.151, 4.82, 20.245], [2.669, 8.791, 14.304], [0.549, 4.098, 15.545], [5.439, 7.647, 23.431], [1.939, 2.398, 23.433], [0.188, 8.943, 23.809], [5.462, 3.775, 19.679], [4.225, 2.257, 19.016], [7.074, 4.722, 15.286], [8.938, 0.922, 22.043], [1.956, 9.029, 19.506], [5.437, 8.895, 21.846], [5.185, 4.722, 15.81], [9.364, 4.835, 18.067], [5.439, 6.172, 22.041], [10.098, 2.216, 19.073], [7.186, 8.943, 23.806], [3.422, 0.402, 15.903], [7.189, 3.694, 23.807], [1.743, 2.453, 17.312], [0.186, 3.694, 23.804], [0.188, 5.062, 22.331], [8.939, 7.647, 23.434], [8.94, 6.174, 22.043], [5.103, 7.497, 19.241], [5.512, 9.357, 19.408], [1.952, 2.455, 19.852], [7.788, 4.669, 10.883], [7.079, 7.089, 14.269], [1.217, 7.178, 12.712], [7.256, 1.348, 17.595], [0.308, 8.472, 15.93], [10.342, 9.134, 13.3], [5.766, 2.348, 16.193], [1.381, 10.34, 17.916], [9.43, 3.288, 12.593], [3.017, 8.368, 17.711], [2.048, 7.007, 19.491], [9.095, 8.918, 11.019], [7.201, 2.582, 19.184], [8.953, 4.38, 16.016], [6.594, 0.516, 14.521], [0.163, 1.323, 12.881]]}, "structure_after_r2SCAN": {"cell_angstrom": [10.5, 10.5, 29.0], "elements": "O O O O O O Si O Si Si Si O O O O O Si Si Si O O O O O O Si Si Si O O O Si O O O O Si O O O O Si O O O O Si Si O O Si Si O O Si O O O O O Si Si Si Si O O O Si O O O Si O O Hf O O Hf Hf Hf O O O Hf O O O O Hf O O O Hf O O Hf O O O O Hf O Hf O O Hf O O O O O O Hf Hf Hf O Hf Hf O O O Hf Hf O Hf O O O Hf O Hf O O O O O O O O Hf Hf O O Hf Sr O Sr Sr In O O O O O O O Sr O In Sr Sr", "tags": "01000110010010111010110110011101111010000110111101110000110000011010101022221112112112212212212122211122122221112211111112221112121121212122221111111111111111111", "positions_angstrom": [[2.609, 7.785, 8.178], [6.03, 6.472, 11.511], [5.663, 5.964, 8.394], [4.306, 8.141, 6.229], [8.296, 1.01, 6.066], [8.633, 9.607, 15.265], [7.23, 1.016, 11.439], [8.242, 5.737, 7.389], [5.286, 4.387, 8.328], [8.9, 3.461, 11.15], [10.488, 8.053, 6.343], [6.395, 3.799, 7.319], [2.255, 5.364, 17.474], [2.153, 3.563, 5.609], [4.952, 3.87, 9.852], [1.486, 9.858, 8.904], [3.555, 3.952, 10.716], [8.825, 5.439, 5.903], [1.291, 8.252, 8.994], [3.838, 4.085, 7.666], [4.493, 1.017, 9.945], [3.853, 7.697, 12.305], [0.274, 1.742, 5.899], [6.781, 10.389, 10.284], [0.462, 0.647, 15.199], [6.728, 1.001, 6.396], [0.624, 3.317, 6.143], [4.305, 1.225, 11.533], [7.766, 7.025, 9.661], [10.378, 0.494, 10.692], [6.477, 1.127, 8.024], [5.67, 0.28, 9.128], [3.627, 5.225, 11.71], [3.649, 10.452, 12.301], [5.08, 5.776, 13.826], [6.797, 8.0, 7.413], [0.966, 3.394, 9.221], [1.538, 8.068, 5.825], [9.853, 0.628, 8.094], [2.889, 5.972, 6.154], [6.051, 10.086, 5.972], [4.03, 9.087, 13.219], [1.497, 1.876, 9.202], [4.785, 4.361, 5.249], [5.794, 1.49, 12.172], [2.19, 4.223, 9.897], [2.12, 4.149, 16.343], [0.522, 0.588, 9.251], [9.567, 6.902, 5.605], [10.132, 3.6, 10.08], [10.226, 9.726, 14.783], [7.6, 6.264, 11.123], [9.976, 4.324, 5.574], [4.895, 9.647, 8.294], [7.15, 6.618, 8.206], [6.222, 2.207, 5.412], [8.982, 6.813, 15.889], [0.931, 7.795, 10.475], [7.487, 4.775, 5.14], [0.604, 3.731, 7.698], [3.409, 4.463, 6.132], [5.507, 8.925, 6.975], [6.265, 3.812, 5.698], [4.682, 6.266, 12.371], [3.397, 2.582, 11.646], [0.049, 7.833, 7.995], [7.906, 2.241, 10.666], [2.859, 7.511, 6.594], [8.512, 7.002, 12.203], [9.984, 9.557, 5.994], [8.085, 0.313, 12.565], [9.77, 0.587, 6.487], [9.293, 3.982, 21.73], [2.3, 9.233, 21.737], [7.543, 10.646, 22.215], [4.043, 1.587, 23.744], [10.287, 8.049, 18.57], [10.72, 1.553, 17.254], [9.154, 4.013, 19.578], [5.795, 2.734, 23.318], [5.556, 4.951, 17.808], [9.112, 2.532, 16.395], [4.049, 9.278, 23.695], [4.346, 2.018, 16.96], [5.51, 9.16, 13.785], [2.296, 6.511, 21.927], [7.546, 6.837, 23.739], [7.734, 8.67, 18.414], [7.545, 5.396, 22.214], [2.296, 3.983, 21.733], [5.869, 0.384, 17.661], [5.798, 3.98, 21.731], [4.044, 10.646, 22.219], [7.535, 5.172, 20.123], [9.295, 9.23, 21.733], [0.784, 6.274, 18.599], [0.547, 6.837, 23.742], [5.794, 1.259, 21.93], [7.546, 1.588, 23.74], [7.548, 10.548, 20.13], [9.058, 8.396, 16.924], [3.999, 10.302, 19.955], [9.294, 2.734, 23.315], [4.046, 4.028, 23.689], [3.637, 3.838, 15.771], [2.297, 7.982, 23.319], [2.296, 1.26, 21.929], [0.545, 1.588, 23.742], [4.047, 6.835, 23.74], [9.307, 10.659, 17.834], [0.593, 10.271, 20.118], [4.155, 5.234, 19.996], [0.545, 10.647, 22.218], [4.046, 5.396, 22.214], [9.24, 9.586, 19.624], [4.826, 6.715, 16.301], [4.166, 6.609, 18.22], [2.464, 9.639, 16.133], [0.484, 5.132, 20.121], [2.778, 8.888, 14.232], [0.851, 4.432, 15.402], [5.796, 7.983, 23.315], [2.295, 2.733, 23.317], [0.544, 9.279, 23.693], [5.794, 4.078, 19.569], [4.529, 2.577, 18.873], [7.334, 4.941, 15.144], [9.295, 1.258, 21.927], [2.33, 9.35, 19.402], [5.794, 9.231, 21.731], [5.466, 4.932, 15.732], [9.687, 5.104, 17.937], [5.796, 6.508, 21.925], [10.414, 2.498, 18.988], [7.543, 9.279, 23.69], [3.739, 0.592, 15.746], [7.545, 4.03, 23.692], [2.003, 2.712, 17.158], [0.542, 4.03, 23.689], [0.545, 5.398, 22.215], [9.296, 7.983, 23.318], [9.296, 6.51, 21.928], [5.326, 7.786, 19.182], [5.903, 9.613, 19.308], [2.276, 2.918, 19.703], [7.916, 4.725, 10.886], [7.184, 7.307, 14.22], [1.289, 7.32, 12.743], [7.546, 1.631, 17.506], [0.473, 8.74, 15.898], [10.476, 9.332, 13.26], [6.008, 2.609, 16.107], [1.698, 10.632, 17.804], [9.483, 3.272, 12.604], [3.277, 8.613, 17.546], [2.314, 7.322, 19.36], [9.138, 9.03, 11.031], [7.518, 2.89, 19.078], [9.215, 4.647, 15.903], [6.603, 0.629, 14.505], [0.467, 1.468, 12.766]]}, "run_times": ["melt and quench of 2 cells with the learned potential PET-MAD, 64 runs (161 atoms): 3,834 to 8,552 s each on 4 vCPUs (AMD EPYC).", "r²SCAN relaxation, 128 runs (161 atoms): 103 to 1,333 s each on 16 vCPUs (AMD EPYC, Intel Xeon).", "HSE06 single point, 4 runs (161 atoms): 414 to 574 s each on 16 vCPUs (AMD EPYC)."]}